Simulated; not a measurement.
{"formula": "Li2CdSnBr6", "space_group": "R3", "property": "effective masses", "method": {"name": "r²SCAN+rVV10 without spin–orbit coupling or phonons, as the bare bands' conductivity masses, averaged over each edge's carriers at 300 K", "program": "The DFT code and BoltzTraP2 26.3.1", "known_error": "In our tests against HSE06 with spin–orbit coupling, r²SCAN's mean masses were 8% off for the electrons of 12 semiconductors and 13% off for the holes of nine, which were mostly too light."}, "notes": ["A carrier's mass is the harmonic mean over directions.", "The distance to the next band is the least at one k-point, among the states within 0.1 eV of the edge.", "Spin–orbit coupling on its heavy atoms can change the masses markedly.", "Coordinates of k are in the reciprocal axes of the conventional cell.", "The remaining notes are on the crystal's structure and ground state.", "The gap of a halide in r²SCAN+rVV10 is typically 25 to 35% too narrow, by our tests."], "values": {"electron_mass_mₑ": 1.1, "electron_masses_by_direction_mₑ": {"in the ab plane": 1.2, "along c": 0.97}, "electron_density_of_states_mass_mₑ": 3.1, "effective_density_of_conduction_states_at_300_K_per_cm3": 1.4e+20, "conduction_bottom_at": "zone-boundary point k = (0.5, 0, 0.5)", "distance_to_the_next_conduction_band_eV": 0.86, "hole_mass_mₑ": 2.7, "hole_masses_by_direction_mₑ": {"in the ab plane": 2.3, "along c": 4.1}, "hole_density_of_states_mass_mₑ": 8.0, "effective_density_of_valence_states_at_300_K_per_cm3": 5.7e+20, "valence_top_at": "near k = (0.28, −0.27, 1.26)", "distance_to_the_next_valence_band_eV": 0.97}, "structure": {"cell": {"a": 6.984, "c": 19.13}, "sites": [["Li", "3a", 0, 0, 0], ["Li", "3a", 0, 0, 0.5014], ["Cd", "3a", 0, 0, 0.192], ["Sn", "3a", 0, 0, 0.6947], ["Br", "9b", 0.0028, 0.35, 0.2583], ["Br", "9b", 0.01, 0.628, 0.7621]], "relaxed_in": "r²SCAN+rVV10", "starting_structure": "a calculated one from the Alexandria database"}, "ground_state": {"method": "r²SCAN+rVV10", "program": "dft", "energy_above_hull_meV_per_atom": 40, "magnetic_order": "none"}, "run_times": {"this_property": ["r²SCAN+rVV10 single point with band energies, 2 runs (10 atoms, 50 k-points): 6 s (bands at 1 k-point) and 23 s (bands at 40 k-points) on 4 vCPUs (Intel Xeon).", "r²SCAN+rVV10 single point with band energies, 4 runs (10 atoms, 50 k-points): from 17 s (bands at 262 k-points) to 27 s (bands at 320 k-points) on 16 vCPUs (Intel Xeon), summing to 85 s.", "BoltzTraP2, band interpolation and Boltzmann transport (10 atoms, 2 bands, 543 irreducible k-points): 4 s on 4 vCPUs (Intel Xeon).", "Together these used 25 vCPU-minutes."]}}